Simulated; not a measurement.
{"formula": "Cr2FeC2", "space_group": "Cmcm", "property": "altermagnetism and spin splitting", "method": {"name": "r²SCAN", "program": "dft", "known_error": "Its classing of a given order agreed with a second analysis for all 137 antiferromagnets in our tests, so it is as sure as the calculated order and structure."}, "notes": ["The remaining notes are on the crystal's structure and ground state.", "r²SCAN puts the magnetic metals Cr, Fe and Co too low in energy beside many of their compounds, so one that has been made can seem unstable, most of all where that element is among its competing phases.", "r²SCAN can give a metal moments that are too large, or that the real one lacks, and can choose the wrong order."], "structure": {"cell": {"a": 2.778, "b": 9.083, "c": 7.133}, "sites": [["Cr", "8f", 0, 0.3582, 0.0725], ["Fe", "4c", 0, 0.0969, 0.25], ["C", "4a", 0, 0, 0], ["C", "4c", 0, 0.7483, 0.25]], "relaxed_in": "r²SCAN", "starting_structure": "a calculated one from the Alexandria database"}, "values": {"is_altermagnet": false, "largest_spin_moment_within_a_sphere_μB": 1.94}, "ground_state": {"method": "r²SCAN", "program": "dft", "energy_above_hull_meV_per_atom": 149, "magnetic_order": "antiferromagnetic"}, "notes_on_the_results": {"notes": ["In the calculated order, spins are parallel out to 2.53 Å, and opposed in all of the Cr–Cr pairs at 2.62 Å and in all of the Cr–Fe pairs at 2.69 Å. The real crystal's pattern can be another.", "It isn't an altermagnet, since a translation takes one spin's atoms to the other's, which makes the two spins' bands the same at every k-point. None of the orders that were searched is one."]}}